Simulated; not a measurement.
{"formula": "ZrPdSi", "space_group": "P2_1/m", "property": "Bader charges", "method": {"name": "r²SCAN, with Bader's analysis of the density", "program": "our DFT code", "known_error": "In our tests on over 100 crystals, our DFT code's and VASP's mean charges of an element differed by 0.01 e in the median, and by about 0.3 e at most, in perchlorates, where our DFT code's match a calculation with all the electrons."}, "notes": ["Sites are numbered by element in the order of the structure's list, and are given only where an element's atoms differ by 0.05 e or more.", "A Bader charge is not an oxidation state: in a salt it's usually smaller, and in an alloy it also counts how the atoms share the space.", "Our own script averages the atoms' charges, and gives any maximum of the density on a bond between two like atoms of a non-metal or metalloid to those atoms.", "Electrons between the atoms, as in an electride, count as an atom's unless the density has a maximum there."], "caution": "The crystal's structure or ground state is in some doubt; see the notes after the results.", "structure": {"cell": {"a": 6.625, "b": 3.93, "c": 11.355, "beta": 90.09}, "sites": [["Zr", "2e", 0.022, 0.25, 0.2078], ["Zr", "2e", 0.5269, 0.25, 0.1214], ["Zr", "2e", 0.6554, 0.25, 0.4217], ["Pd", "2e", 0.0074, 0.25, 0.5905], ["Pd", "2e", 0.1451, 0.25, 0.959], ["Pd", "2e", 0.6352, 0.25, 0.7051], ["Si", "2e", 0.2396, 0.25, 0.414], ["Si", "2e", 0.2693, 0.25, 0.7495], ["Si", "2e", 0.7598, 0.25, 0.9169]], "relaxed_in": "r²SCAN", "starting_structure": "a calculated one from the Alexandria database"}, "values": {"mean_charges_e": {"Zr": 1.61, "Pd": -0.95, "Si": -0.66}, "charges_of_unlike_sites_e": {"Pd1": -0.86, "Pd2": -0.98, "Pd3": -1.01, "Si1": -0.47, "Si2": -0.81, "Si3": -0.7}, "mean_basin_volumes_Å3": {"Zr": 13.9, "Pd": 18.5, "Si": 16.9}}, "ground_state": {"method": "r²SCAN", "program": "our DFT code", "energy_above_hull_meV_per_atom": 9, "magnetic_order": "none"}, "notes_on_the_results": {"notes": ["The remaining notes are on the crystal's structure and ground state.", "The crystal lies 9 meV per atom above another structure of this formula, one from the Materials Project in space group Pnma."]}, "run_times": {"this_property": ["Our DFT code, r²SCAN single point with Bader charges (18 atoms, 324 k-points): 38 s on 16 vCPUs (Intel Xeon)."]}}